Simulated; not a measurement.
{"formula": "NbRuP", "space_group": "Pnma", "property": "Seebeck coefficient against doping and temperature", "of": {"carriers": "holes"}, "method": {"name": "Boltzmann equation at a constant relaxation time, on r²SCAN's bands with spin–orbit coupling", "program": "The DFT code and BoltzTraP2 26.3.1", "known_error": "In our tests on six undoped semimetals at 300 K, it had the wrong sign in four, and missed the measured coefficients by 9 to 177 μV/K. In later tests with the DFT code on ScAs and WSi₂, whose bands overlap by over 1 eV, it had the right signs, and missed their small coefficients by up to 7 μV/K. Our only test on a doped crystal whose bands overlap by over 0.1 eV in r²SCAN was Cu₃SbSe₄, which is really a semiconductor, and there it missed measured coefficients by up to 340 μV/K."}, "notes": ["BoltzTraP2 interpolated the bands from 774 k-points that symmetry leaves distinct, and misses further points near the edges by about 3 meV.", "Each mass is that of one parabolic band with as many holes and the same conductivity or Seebeck coefficient. Those are of the holes alone, and count the undoped crystal's own among them.", "The values without an axis are for grains of all orientations side by side.", "While one sign of carrier conducts, the coefficient depends on how the relaxation time changes with energy, and not on its length. The second set of values has scattering in proportion to the density of states, which in doped crystals missed measurements by more, nearly always falling short, and sometimes had the wrong sign. Among undoped semimetals it had the measured sign in CoSi, NbP, NbAs, TaAs and ScAs, but on r²SCAN's bands not in Fe₂VAl.", "Doping only moves the Fermi level in the static crystal's bands, which is crude at 10²¹ per cm³. Phonon drag and polarons are left out, and whether the crystal can be so doped or so heated isn't calculated."], "caution": "Some of these results are doubtful; see the notes after them.", "structure": {"cell": {"a": 6.344, "b": 3.718, "c": 7.166}, "sites": [["Nb", "4c", 0.0241, 0.25, 0.172], ["Ru", "4c", 0.1449, 0.25, 0.5625], ["P", "4c", 0.27, 0.25, 0.8758]], "relaxed_in": "r²SCAN", "starting_structure": "a calculated one from the Materials Project"}, "values": {"net_doping_per_cm3": [1e+18, 1e+19, 1e+20, 1e+21], "seebeck_coefficient_microvolt_per_K": {"300 K": [-4, -4, -4, 0], "600 K": [-9, -9, -8, -1], "900 K": [-10, -10, -9, -1]}, "seebeck_coefficient_with_scattering_by_density_of_states_microvolt_per_K": {"300 K": [-10, -10, -11, -14], "600 K": [-8, -8, -9, -14], "900 K": [-5, -5, -6, -12]}, "seebeck_coefficient_by_axis_microvolt_per_K": {"a": {"300 K": [-19, -19, -19, -20], "600 K": [-32, -32, -33, -31], "900 K": [-34, -34, -34, -32]}, "b": {"300 K": [1, 1, 2, 3], "600 K": [-1, -1, 0, 5], "900 K": [-6, -6, -5, 4]}, "c": {"300 K": [16, 17, 17, 22], "600 K": [23, 23, 24, 33], "900 K": [25, 25, 26, 37]}}, "conductivity_over_relaxation_time_1e18_per_ohm_m_s": {"300 K": [75, 75, 75, 74], "600 K": [78, 77, 77, 76], "900 K": [81, 81, 81, 80]}, "conductivity_over_relaxation_time_by_axis_1e18_per_ohm_m_s": {"a": {"300 K": [91, 91, 89, 77], "600 K": [92, 92, 91, 80], "900 K": [93, 93, 92, 84]}, "b": {"300 K": [90, 90, 90, 92], "600 K": [92, 92, 92, 94], "900 K": [97, 97, 97, 97]}, "c": {"300 K": [45, 45, 45, 53], "600 K": [48, 48, 49, 54], "900 K": [53, 53, 53, 58]}}, "undoped_seebeck_coefficient_microvolt_per_K": {"300 K": -4, "600 K": -9, "900 K": -10}, "undoped_seebeck_coefficient_with_scattering_by_density_of_states_microvolt_per_K": {"300 K": -10, "600 K": -8, "900 K": -5}, "undoped_seebeck_coefficient_by_axis_microvolt_per_K": {"a": {"300 K": -19, "600 K": -32, "900 K": -34}, "b": {"300 K": 1, "600 K": -1, "900 K": -6}, "c": {"300 K": 16, "600 K": 23, "900 K": 25}}, "undoped_conductivity_over_relaxation_time_1e18_per_ohm_m_s": {"300 K": 75, "600 K": 78, "900 K": 81}, "undoped_conductivity_over_relaxation_time_by_axis_1e18_per_ohm_m_s": {"a": {"300 K": 91, "600 K": 92, "900 K": 93}, "b": {"300 K": 90, "600 K": 92, "900 K": 97}, "c": {"300 K": 45, "600 K": 48, "900 K": 53}}, "undoped_carriers_of_each_sign_per_cm3": {"300 K": 8.5e+20, "600 K": 1e+21, "900 K": 1.3e+21}, "fermi_level_below_the_valence_band_top_eV": {"300 K": [0.18, 0.18, 0.18, 0.24], "600 K": [0.18, 0.18, 0.18, 0.23], "900 K": [0.18, 0.18, 0.18, 0.23]}, "conductivity_mass_in_electron_masses": {"300 K": [0.8, 0.8, 0.81, 0.93], "600 K": [0.89, 0.89, 0.9, 1.0], "900 K": [1.1, 1.1, 1.1, 1.2]}, "seebeck_mass_in_electron_masses": {"300 K": [1.5, 1.5, 1.6, 1.8], "600 K": [1.7, 1.7, 1.7, 1.7], "900 K": [1.7, 1.7, 1.7, 1.7]}, "overlap_of_these_bands_eV": 0.36}, "ground_state": {"method": "r²SCAN", "program": "dft", "energy_above_hull_meV_per_atom": 0, "magnetic_order": "none"}, "notes_on_the_results": {"notes": ["The undoped crystal's own electrons and holes change the coefficient by 10 μV/K or more up to 10²¹ per cm³ at 300 K, up to 10²¹ at 600 K and up to 10²¹ at 900 K, and the second set's often at heavier doping and lower temperature too. Those values, of which some even have their sign reversed, hang on the overlap, and on giving electrons and holes the same relaxation time. r²SCAN can close a real gap. HSE06 gives these bands no gap.", "The bands have an overlap of 0.36 eV, against an overlap of 0.40 eV without spin–orbit coupling. A narrow gap or an overlap can change much with the method, and these results with it.", "Within 0.3 eV of their top, the valence bands have maxima at a point near k = (0.18, 0.18, 0) (4 valleys) and at a point near k = (0, 0, 0.28) (2 valleys, 0.20 eV lower). Here k is in the reciprocal axes of the conventional cell. Valleys with a barrier of under 15 meV between them count as one.", "If the real crystal has a gap, even HSE06 may leave it too narrow or closed, since the structure was relaxed without one, which can move the bonds that set it.", "The undoped values hang on the overlap, and the coefficient above all on the assumption that electrons and holes have the same relaxation time.", "No doping that was calculated gives the coefficient the carriers' own sign, so they have no power factor."]}, "run_times": {"this_property": ["r²SCAN+SOC single point with band energies, 4 runs (12 atoms, 320 k-points): from 26 s (bands at 52 k-points) to 63 s (bands at 260 k-points) on 16 vCPUs (AMD EPYC), summing to 3.3 min.", "BoltzTraP2, band interpolation and Boltzmann transport (12 atoms, 16 bands, 774 irreducible k-points): 27 s on 4 vCPUs (Intel Xeon).", "BoltzTraP2, band interpolation and search for valleys (12 atoms, 16 bands, 774 irreducible k-points): 23 s on 4 vCPUs (Intel Xeon).", "Together these used 56 vCPU-minutes."]}}